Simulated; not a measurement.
{"formula": "C7H6N4Zn", "space_group": "C2/c", "property": "infrared spectrum", "method": {"name": "r²SCAN+rVV10, from the harmonic vibrations at Γ and the Born charges, with the response to a field in r²SCAN", "program": "dft", "known_error": "In our tests of r²SCAN on 200 measured infrared and Raman lines of 41 crystals, half of the frequencies were within 1.6% and nine in ten within 7%, soft ones worst, but no intensity was compared with a measurement."}, "notes": ["By symmetry, the optical modes are 26Ag + 28Bg, seen in Raman spectra alone; and 25Au + 26Bu, seen in infrared spectra alone.", "Only a few kinds of bond are examined in naming a mode's motion, so it may also stretch others.", "The lines are at their harmonic, transverse frequencies. Stability away from Γ wasn't calculated. Intensities are areas, averaged over directions and for a mole of the formula as it's written. A relative one has the largest as 100, and is null where symmetry forbids the line. Brackets give the direction of the field that is absorbed. Only the main shares of the kinetic energy are given.", "Harmonic stretches of bonds to H lie several per cent above the real ones.", "The remaining notes are on the crystal's structure and ground state.", "The gap in r²SCAN+rVV10 is typically 20 to 30% too narrow, by our tests."], "caution": "Some of these results are doubtful; see the notes after them.", "values": {"infrared_active_lines": 51, "strongest_line_cm-1": 1092, "its_intensity_km_per_mol": 148, "total_intensity_km_per_mol": 1245, "highest_polar_longitudinal_frequency_cm-1": 3212, "lines": [{"frequency_cm-1": 45, "symmetry": "Bg", "relative_intensity": null, "raman_active": true, "kinetic_energy": "C 64%"}, {"frequency_cm-1": 81, "symmetry": "Bg", "relative_intensity": null, "raman_active": true, "kinetic_energy": "N 55%, C 40%", "motion": "turns C₇H₆N₄ groups"}, {"frequency_cm-1": 90, "symmetry": "Ag", "relative_intensity": null, "raman_active": true, "kinetic_energy": "C 44%, N 24%, Zn 20%"}, {"frequency_cm-1": 91, "symmetry": "Bu (⊥ b)", "relative_intensity": 0, "raman_active": false, "kinetic_energy": "C 56%, N 27%, H 17%"}, {"frequency_cm-1": 107, "symmetry": "Au (∥ b)", "relative_intensity": 0, "raman_active": false, "kinetic_energy": "C 56%, N 26%, H 17%", "motion": "bends C₇H₆N₄ groups"}, {"frequency_cm-1": 116, "symmetry": "Bg", "relative_intensity": null, "raman_active": true, "kinetic_energy": "C 58%, N 23%, H 16%", "motion": "turns C₇H₆N₄ groups"}, {"frequency_cm-1": 141, "symmetry": "Bu (⊥ b)", "relative_intensity": 4, "raman_active": false, "kinetic_energy": "C 50%, N 23%, H 15%"}, {"frequency_cm-1": 147, "symmetry": "Bu (⊥ b)", "relative_intensity": 10, "raman_active": false, "kinetic_energy": "C 50%, N 27%, Zn 18%", "motion": "turns C₇H₆N₄ groups"}, {"frequency_cm-1": 155, "symmetry": "Ag", "relative_intensity": null, "raman_active": true, "kinetic_energy": "C 40%, N 28%, Zn 26%"}, {"frequency_cm-1": 155, "symmetry": "Bg", "relative_intensity": null, "raman_active": true, "kinetic_energy": "Zn 56%, C 23%, N 18%"}, {"frequency_cm-1": 172, "symmetry": "Ag", "relative_intensity": null, "raman_active": true, "kinetic_energy": "C 43%, N 41%", "motion": "shifts C₇H₆N₄ groups"}, {"frequency_cm-1": 187, "symmetry": "Au (∥ b)", "relative_intensity": 24, "raman_active": false, "kinetic_energy": "N 58%, Zn 22%, C 19%", "motion": "bends C₇H₆N₄ groups"}, {"frequency_cm-1": 197, "symmetry": "Bg", "relative_intensity": null, "raman_active": true, "kinetic_energy": "Zn 34%, N 28%, C 25%"}, {"frequency_cm-1": 206, "symmetry": "Ag", "relative_intensity": null, "raman_active": true, "kinetic_energy": "C 48%, N 42%", "motion": "bends C₇H₆N₄ groups"}, {"frequency_cm-1": 218, "symmetry": "Au (∥ b)", "relative_intensity": 1, "raman_active": false, "kinetic_energy": "C 59%, N 28%", "motion": "turns C₇H₆N₄ groups"}, {"frequency_cm-1": 235, "symmetry": "Ag", "relative_intensity": null, "raman_active": true, "kinetic_energy": "N 33%, Zn 33%, C 31%"}, {"frequency_cm-1": 240, "symmetry": "Bg", "relative_intensity": null, "raman_active": true, "kinetic_energy": "C 37%, Zn 32%, N 27%"}, {"frequency_cm-1": 246, "symmetry": "Au (∥ b)", "relative_intensity": 4, "raman_active": false, "kinetic_energy": "C 45%, Zn 31%, N 20%"}, {"frequency_cm-1": 255, "symmetry": "Bu (⊥ b)", "relative_intensity": 54, "raman_active": false, "kinetic_energy": "Zn 41%, N 26%, C 25%"}, {"frequency_cm-1": 287, "symmetry": "Bu (⊥ b)", "relative_intensity": 15, "raman_active": false, "kinetic_energy": "C 43%, N 42%", "motion": "bends C₇H₆N₄ groups"}, {"frequency_cm-1": 295, "symmetry": "Bg", "relative_intensity": null, "raman_active": true, "kinetic_energy": "C 49%, N 33%", "motion": "bends C₇H₆N₄ groups"}, {"frequency_cm-1": 304, "symmetry": "Bg", "relative_intensity": null, "raman_active": true, "kinetic_energy": "Zn 45%, C 37%"}, {"frequency_cm-1": 307, "symmetry": "Ag", "relative_intensity": null, "raman_active": true, "kinetic_energy": "C 58%, N 26%", "motion": "bends C₇H₆N₄ groups"}, {"frequency_cm-1": 319, "symmetry": "Bu (⊥ b)", "relative_intensity": 41, "raman_active": false, "kinetic_energy": "Zn 50%, C 32%"}, {"frequency_cm-1": 327, "symmetry": "Au (∥ b)", "relative_intensity": 0, "raman_active": false, "kinetic_energy": "C 46%, N 41%", "motion": "bends C₇H₆N₄ groups"}, {"frequency_cm-1": 354, "symmetry": "Bg", "relative_intensity": null, "raman_active": true, "kinetic_energy": "H 44%, C 40%, N 15%", "motion": "bends C₇H₆N₄ groups"}, {"frequency_cm-1": 363, "symmetry": "Bu (⊥ b)", "relative_intensity": 11, "raman_active": false, "kinetic_energy": "H 41%, C 39%, N 16%", "motion": "bends C₇H₆N₄ groups"}, {"frequency_cm-1": 412, "symmetry": "Au (∥ b)", "relative_intensity": 27, "raman_active": false, "kinetic_energy": "C 54%, N 32%", "motion": "bends C₇H₆N₄ groups"}, {"frequency_cm-1": 416, "symmetry": "Ag", "relative_intensity": null, "raman_active": true, "kinetic_energy": "C 57%, N 36%", "motion": "bends C₇H₆N₄ groups"}, {"frequency_cm-1": 630, "symmetry": "Au (∥ b)", "relative_intensity": 6, "raman_active": false, "kinetic_energy": "C 66%, H 22%", "motion": "bends C₇H₆N₄ groups"}, {"frequency_cm-1": 636, "symmetry": "Ag", "relative_intensity": null, "raman_active": true, "kinetic_energy": "C 68%, H 19%", "motion": "bends C₇H₆N₄ groups"}, {"frequency_cm-1": 644, "symmetry": "Bu (⊥ b)", "relative_intensity": 24, "raman_active": false, "kinetic_energy": "C 63%, H 32%", "motion": "bends C₇H₆N₄ groups"}, {"frequency_cm-1": 647, "symmetry": "Bg", "relative_intensity": null, "raman_active": true, "kinetic_energy": "C 65%, H 30%", "motion": "bends C₇H₆N₄ groups"}, {"frequency_cm-1": 680, "symmetry": "Bu (⊥ b)", "relative_intensity": 1, "raman_active": false, "kinetic_energy": "N 73%, C 19%", "motion": "bends C₇H₆N₄ groups"}, {"frequency_cm-1": 683, "symmetry": "Bg", "relative_intensity": null, "raman_active": true, "kinetic_energy": "N 75%, C 19%", "motion": "bends C₇H₆N₄ groups"}, {"frequency_cm-1": 684, "symmetry": "Ag", "relative_intensity": null, "raman_active": true, "kinetic_energy": "N 75%, C 18%", "motion": "bends C₇H₆N₄ groups"}, {"frequency_cm-1": 686, "symmetry": "Au (∥ b)", "relative_intensity": 0, "raman_active": false, "kinetic_energy": "N 75%, C 18%", "motion": "bends C₇H₆N₄ groups"}, {"frequency_cm-1": 729, "symmetry": "Bu (⊥ b)", "relative_intensity": 27, "raman_active": false, "kinetic_energy": "C 62%, N 20%, H 17%", "motion": "bends C₇H₆N₄ groups"}, {"frequency_cm-1": 734, "symmetry": "Bg", "relative_intensity": null, "raman_active": true, "kinetic_energy": "C 63%, N 19%, H 18%", "motion": "bends C₇H₆N₄ groups"}, {"frequency_cm-1": 758, "symmetry": "Au (∥ b)", "relative_intensity": 72, "raman_active": false, "kinetic_energy": "C 57%, H 38%", "motion": "bends C₇H₆N₄ groups"}, {"frequency_cm-1": 763, "symmetry": "Ag", "relative_intensity": null, "raman_active": true, "kinetic_energy": "C 58%, H 37%", "motion": "bends C₇H₆N₄ groups"}, {"frequency_cm-1": 826, "symmetry": "Bu (⊥ b)", "relative_intensity": 15, "raman_active": false, "kinetic_energy": "H 71%, C 29%", "motion": "bends C₇H₆N₄ groups"}, {"frequency_cm-1": 830, "symmetry": "Bg", "relative_intensity": null, "raman_active": true, "kinetic_energy": "H 72%, C 27%", "motion": "bends C₇H₆N₄ groups"}, {"frequency_cm-1": 834, "symmetry": "Ag", "relative_intensity": null, "raman_active": true, "kinetic_energy": "H 73%, C 27%", "motion": "bends C₇H₆N₄ groups"}, {"frequency_cm-1": 836, "symmetry": "Au (∥ b)", "relative_intensity": 6, "raman_active": false, "kinetic_energy": "H 71%, C 29%", "motion": "bends C₇H₆N₄ groups"}, {"frequency_cm-1": 842, "symmetry": "Bu (⊥ b)", "relative_intensity": 14, "raman_active": false, "kinetic_energy": "H 72%, C 27%", "motion": "bends C₇H₆N₄ groups"}, {"frequency_cm-1": 846, "symmetry": "Bg", "relative_intensity": null, "raman_active": true, "kinetic_energy": "H 73%, C 27%", "motion": "bends C₇H₆N₄ groups"}, {"frequency_cm-1": 858, "symmetry": "Au (∥ b)", "relative_intensity": 16, "raman_active": false, "kinetic_energy": "H 50%, C 48%", "motion": "bends C₇H₆N₄ groups"}, {"frequency_cm-1": 864, "symmetry": "Ag", "relative_intensity": null, "raman_active": true, "kinetic_energy": "H 52%, C 46%", "motion": "bends C₇H₆N₄ groups"}, {"frequency_cm-1": 918, "symmetry": "Bu (⊥ b)", "relative_intensity": 9, "raman_active": false, "kinetic_energy": "H 52%, C 47%", "motion": "bends C₇H₆N₄ groups"}, {"frequency_cm-1": 919, "symmetry": "Bg", "relative_intensity": null, "raman_active": true, "kinetic_energy": "H 53%, C 47%", "motion": "bends C₇H₆N₄ groups"}, {"frequency_cm-1": 1027, "symmetry": "Au (∥ b)", "relative_intensity": 11, "raman_active": false, "kinetic_energy": "C 78%, H 18%"}, {"frequency_cm-1": 1027, "symmetry": "Ag", "relative_intensity": null, "raman_active": true, "kinetic_energy": "C 68%, N 16%, H 16%", "motion": "bends C₇H₆N₄ groups"}, {"frequency_cm-1": 1029, "symmetry": "Bu (⊥ b)", "relative_intensity": 33, "raman_active": false, "kinetic_energy": "C 60%, N 21%, H 18%", "motion": "bends C₇H₆N₄ groups"}, {"frequency_cm-1": 1029, "symmetry": "Bg", "relative_intensity": null, "raman_active": true, "kinetic_energy": "C 60%, H 28%", "motion": "bends C₇H₆N₄ groups"}, {"frequency_cm-1": 1031, "symmetry": "Ag", "relative_intensity": null, "raman_active": true, "kinetic_energy": "N 49%, C 41%", "motion": "bends C₇H₆N₄ groups"}, {"frequency_cm-1": 1031, "symmetry": "Au (∥ b)", "relative_intensity": 1, "raman_active": false, "kinetic_energy": "N 60%, C 34%", "motion": "bends C₇H₆N₄ groups"}, {"frequency_cm-1": 1032, "symmetry": "Bu (⊥ b)", "relative_intensity": 18, "raman_active": false, "kinetic_energy": "C 46%, N 42%", "motion": "bends C₇H₆N₄ groups"}, {"frequency_cm-1": 1035, "symmetry": "Bg", "relative_intensity": null, "raman_active": true, "kinetic_energy": "N 56%, C 36%", "motion": "bends C₇H₆N₄ groups"}, {"frequency_cm-1": 1085, "symmetry": "Au (∥ b)", "relative_intensity": 58, "raman_active": false, "kinetic_energy": "N 51%, H 39%"}, {"frequency_cm-1": 1086, "symmetry": "Bg", "relative_intensity": null, "raman_active": true, "kinetic_energy": "N 52%, H 29%, C 20%"}, {"frequency_cm-1": 1092, "symmetry": "Bu (⊥ b)", "relative_intensity": 100, "raman_active": false, "kinetic_energy": "N 51%, H 35%"}, {"frequency_cm-1": 1094, "symmetry": "Ag", "relative_intensity": null, "raman_active": true, "kinetic_energy": "N 47%, H 42%"}, {"frequency_cm-1": 1143, "symmetry": "Ag", "relative_intensity": null, "raman_active": true, "kinetic_energy": "H 72%, C 19%", "motion": "bends C₇H₆N₄ groups"}, {"frequency_cm-1": 1148, "symmetry": "Au (∥ b)", "relative_intensity": 0, "raman_active": false, "kinetic_energy": "H 75%, C 19%", "motion": "bends C₇H₆N₄ groups"}, {"frequency_cm-1": 1169, "symmetry": "Bg", "relative_intensity": null, "raman_active": true, "kinetic_energy": "H 58%, N 23%, C 20%", "motion": "bends C₇H₆N₄ groups"}, {"frequency_cm-1": 1178, "symmetry": "Bu (⊥ b)", "relative_intensity": 25, "raman_active": false, "kinetic_energy": "H 60%, N 23%, C 17%", "motion": "bends C₇H₆N₄ groups"}, {"frequency_cm-1": 1212, "symmetry": "Ag", "relative_intensity": null, "raman_active": true, "kinetic_energy": "H 66%, C 17%, N 17%", "motion": "bends C₇H₆N₄ groups"}, {"frequency_cm-1": 1217, "symmetry": "Au (∥ b)", "relative_intensity": 4, "raman_active": false, "kinetic_energy": "H 65%, N 18%, C 16%", "motion": "bends C₇H₆N₄ groups"}, {"frequency_cm-1": 1250, "symmetry": "Bg", "relative_intensity": null, "raman_active": true, "kinetic_energy": "N 48%, H 40%"}, {"frequency_cm-1": 1252, "symmetry": "Au (∥ b)", "relative_intensity": 1, "raman_active": false, "kinetic_energy": "N 54%, H 32%"}, {"frequency_cm-1": 1252, "symmetry": "Bu (⊥ b)", "relative_intensity": 6, "raman_active": false, "kinetic_energy": "N 52%, H 37%"}, {"frequency_cm-1": 1254, "symmetry": "Ag", "relative_intensity": null, "raman_active": true, "kinetic_energy": "N 58%, H 28%"}, {"frequency_cm-1": 1299, "symmetry": "Bg", "relative_intensity": null, "raman_active": true, "kinetic_energy": "H 55%, C 30%, N 15%", "motion": "bends C₇H₆N₄ groups"}, {"frequency_cm-1": 1305, "symmetry": "Bu (⊥ b)", "relative_intensity": 40, "raman_active": false, "kinetic_energy": "H 55%, C 30%, N 16%", "motion": "bends C₇H₆N₄ groups"}, {"frequency_cm-1": 1342, "symmetry": "Au (∥ b)", "relative_intensity": 12, "raman_active": false, "kinetic_energy": "C 57%, N 39%", "motion": "stretches C–N"}, {"frequency_cm-1": 1343, "symmetry": "Ag", "relative_intensity": null, "raman_active": true, "kinetic_energy": "C 56%, N 39%", "motion": "stretches C–N"}, {"frequency_cm-1": 1362, "symmetry": "Bu (⊥ b)", "relative_intensity": 38, "raman_active": false, "kinetic_energy": "C 64%, N 25%"}, {"frequency_cm-1": 1366, "symmetry": "Bg", "relative_intensity": null, "raman_active": true, "kinetic_energy": "C 62%, N 27%"}, {"frequency_cm-1": 1386, "symmetry": "Bg", "relative_intensity": null, "raman_active": true, "kinetic_energy": "C 42%, N 36%, H 23%", "motion": "stretches C–N"}, {"frequency_cm-1": 1391, "symmetry": "Ag", "relative_intensity": null, "raman_active": true, "kinetic_energy": "C 41%, N 35%, H 24%", "motion": "stretches C–N"}, {"frequency_cm-1": 1397, "symmetry": "Bu (⊥ b)", "relative_intensity": 32, "raman_active": false, "kinetic_energy": "C 40%, N 38%, H 21%", "motion": "stretches C–N"}, {"frequency_cm-1": 1399, "symmetry": "Au (∥ b)", "relative_intensity": 0, "raman_active": false, "kinetic_energy": "C 42%, N 36%, H 22%", "motion": "stretches C–N"}, {"frequency_cm-1": 1425, "symmetry": "Bu (⊥ b)", "relative_intensity": 29, "raman_active": false, "kinetic_energy": "C 86%", "motion": "stretches C–C antisymmetrically"}, {"frequency_cm-1": 1426, "symmetry": "Bg", "relative_intensity": null, "raman_active": true, "kinetic_energy": "C 86%", "motion": "stretches C–C antisymmetrically"}, {"frequency_cm-1": 1440, "symmetry": "Ag", "relative_intensity": null, "raman_active": true, "kinetic_energy": "C 69%, H 29%", "motion": "stretches C–C antisymmetrically"}, {"frequency_cm-1": 1443, "symmetry": "Au (∥ b)", "relative_intensity": 5, "raman_active": false, "kinetic_energy": "C 66%, H 31%", "motion": "stretches C–C antisymmetrically"}, {"frequency_cm-1": 1468, "symmetry": "Au (∥ b)", "relative_intensity": 10, "raman_active": false, "kinetic_energy": "H 80%, C 20%", "motion": "bends C₇H₆N₄ groups"}, {"frequency_cm-1": 1470, "symmetry": "Ag", "relative_intensity": null, "raman_active": true, "kinetic_energy": "H 81%, C 18%", "motion": "bends C₇H₆N₄ groups"}, {"frequency_cm-1": 1580, "symmetry": "Bu (⊥ b)", "relative_intensity": 8, "raman_active": false, "kinetic_energy": "C 84%", "motion": "stretches C–C antisymmetrically"}, {"frequency_cm-1": 1581, "symmetry": "Bg", "relative_intensity": null, "raman_active": true, "kinetic_energy": "C 84%", "motion": "stretches C–C antisymmetrically"}, {"frequency_cm-1": 1587, "symmetry": "Au (∥ b)", "relative_intensity": 2, "raman_active": false, "kinetic_energy": "C 83%", "motion": "stretches C–C"}, {"frequency_cm-1": 1588, "symmetry": "Ag", "relative_intensity": null, "raman_active": true, "kinetic_energy": "C 84%", "motion": "stretches C–C"}, {"frequency_cm-1": 3024, "symmetry": "Ag", "relative_intensity": null, "raman_active": true, "kinetic_energy": "H 95%", "motion": "stretches C–H symmetrically"}, {"frequency_cm-1": 3025, "symmetry": "Au (∥ b)", "relative_intensity": 7, "raman_active": false, "kinetic_energy": "H 95%", "motion": "stretches C–H symmetrically"}, {"frequency_cm-1": 3065, "symmetry": "Bg", "relative_intensity": null, "raman_active": true, "kinetic_energy": "H 91%", "motion": "stretches C–H antisymmetrically"}, {"frequency_cm-1": 3065, "symmetry": "Bu (⊥ b)", "relative_intensity": 6, "raman_active": false, "kinetic_energy": "H 91%", "motion": "stretches C–H antisymmetrically"}, {"frequency_cm-1": 3204, "symmetry": "Ag", "relative_intensity": null, "raman_active": true, "kinetic_energy": "H 91%", "motion": "stretches C–H"}, {"frequency_cm-1": 3204, "symmetry": "Au (∥ b)", "relative_intensity": 0, "raman_active": false, "kinetic_energy": "H 91%", "motion": "stretches C–H"}, {"frequency_cm-1": 3205, "symmetry": "Bg", "relative_intensity": null, "raman_active": true, "kinetic_energy": "H 91%", "motion": "stretches C–H"}, {"frequency_cm-1": 3205, "symmetry": "Bu (⊥ b)", "relative_intensity": 3, "raman_active": false, "kinetic_energy": "H 91%", "motion": "stretches C–H"}, {"frequency_cm-1": 3211, "symmetry": "Au (∥ b)", "relative_intensity": 2, "raman_active": false, "kinetic_energy": "H 91%", "motion": "stretches C–H"}, {"frequency_cm-1": 3211, "symmetry": "Bu (⊥ b)", "relative_intensity": 4, "raman_active": false, "kinetic_energy": "H 91%", "motion": "stretches C–H"}, {"frequency_cm-1": 3214, "symmetry": "Bg", "relative_intensity": null, "raman_active": true, "kinetic_energy": "H 91%", "motion": "stretches C–H"}, {"frequency_cm-1": 3214, "symmetry": "Ag", "relative_intensity": null, "raman_active": true, "kinetic_energy": "H 91%", "motion": "stretches C–H"}]}, "structure": {"cell": {"a": 9.575, "b": 14.187, "c": 7.054, "beta": 118.6}, "sites": [["Zn", "4e", 0, 0.0217, 0.25], ["C", "4e", 0, 0.7179, 0.25], ["C", "8f", 0.1469, 0.3407, 0.8223], ["C", "8f", 0.2166, 0.4009, 0.9999], ["C", "8f", 0.2445, 0.3495, 0.7278], ["N", "8f", 0.1353, 0.0904, 0.1579], ["N", "8f", 0.1538, 0.0582, 0.9901], ["H", "8f", 0.0128, 0.2358, 0.8813], ["H", "8f", 0.1804, 0.4171, 0.12], ["H", "8f", 0.2337, 0.317, 0.5827]], "relaxed_in": "r²SCAN+rVV10", "starting_structure": "a measured one from the Crystallography Open Database"}, "ground_state": {"method": "r²SCAN+rVV10", "program": "dft", "energy_above_hull_meV_per_atom": 208, "magnetic_order": "none"}, "notes_on_the_results": {"notes": ["The Born charges, as means over directions and each element's atoms, are 2.01 for Zn, 0.03 for C, −0.64 for N and 0.06 for H. A line's dipole needn't follow from the mean Born charges, since their principal values run from −0.40 to 0.53 for C and from −1.41 to −0.12 for N.", "The lowest vibration at Γ, at 45 cm⁻¹, is too near zero to tell whether the crystal would distort."]}, "run_times": {"this_property": ["r²SCAN+rVV10 finite-difference Γ-point phonons with their ground state (36 atoms, 24 k-points): 7.0 min on 16 vCPUs (Intel Xeon).", "r²SCAN DFPT permittivity and Born charges with their ground state (36 atoms, 24 k-points, further k-points of its own for the field's response): 27 s on 16 vCPUs (Intel Xeon).", "Together these used 2.0 vCPU-hours."]}}